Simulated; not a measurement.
{"formula": "InAl2F9", "space_group": "P321", "property": "orbital make-up of the electronic states", "method": {"name": "r²SCAN, with Löwdin's projections of the states", "program": "our DFT code", "known_error": "In our tests on 61 crystals, our DFT code and VASP agreed within 0.05 eV on a centre and 1 point on a share nine times in ten, but another choice of orbitals often changes a share by 10 to 60% of itself, and typically moves a centre by 0.1 eV, or by 0.3 for an early metal's d and 0.7 for a metal's p."}, "notes": ["Our DFT code projects the states on free atoms' orbitals, made orthogonal by Löwdin's method, and our own script averages over energy, so counts and shares are approximate.", "A shell's centre is the mean energy of the middle 80% of its filled states, over all its element's atoms, and its marks are the means around their 10% and 90% points. Its count includes its share of the bonds, so a formally empty shell has one too.", "What a shell has below the lowest energy that is counted, as in the 2s bands of N, O and F, is left out, so its count can be short.", "Energies are from the valence-band top, and states are counted down to −12 eV, or −17 for In 5s. A shell may have gaps between its marks, so its centre is a mean and needn't be a level. Weight in a distant band can pull a mark far out, and the centre too.", "The shares of the highest filled and the lowest empty state are means over any states that are degenerate with them. Those within 0.3 eV can differ, since a flatter band nearby can outweigh that state.", "The rest of the states lies in shells that aren't named, such as most elements' outer s, or in no orbital, as between the atoms.", "These states are calculated without spin–orbit coupling, which would split In 5p.", "The remaining notes are on the crystal's structure and ground state.", "The gap of a halide in r²SCAN is typically 25 to 35% too narrow, by our tests."], "values": {"filled_shells": {"In 5s": {"electrons_per_atom": 0.4, "centre_eV": -4.75, "lower_mark_eV": -5.6, "upper_mark_eV": -2.9}, "In 5p": {"electrons_per_atom": 0.5, "centre_eV": -2.9, "lower_mark_eV": -4.1, "upper_mark_eV": -1.4}, "Al 3p": {"electrons_per_atom": 0.5, "centre_eV": -3.2, "lower_mark_eV": -4.5, "upper_mark_eV": -1.7}, "F 2p": {"electrons_per_atom": 5.7, "centre_eV": -1.67, "lower_mark_eV": -4.2, "upper_mark_eV": -0.3}}, "shares_within_0.3_eV_of_the_valence_band_top_percent": {"F 2p": 99, "the rest": 1}, "shares_within_0.3_eV_of_the_conduction_band_bottom_percent": {"In 5s": 55, "F 2p": 11, "Al 3p": 5, "In 5p": 1, "the rest": 28}, "shares_of_the_highest_filled_state_percent": {"F 2p": 100}, "shares_of_the_lowest_empty_state_percent": {"In 5s": 56, "F 2p": 9, "Al 3p": 2, "the rest": 33}}, "structure": {"cell": {"a": 5, "c": 6.775}, "sites": [["In", "1a", 0, 0, 0], ["Al", "2d", "1/3", "2/3", 0.351], ["F", "3f", 0.5864, 0, 0.5], ["F", "6g", 0.0761, 0.352, 0.1933]], "relaxed_in": "r²SCAN", "starting_structure": "a calculated one, made by putting other elements into a structure from the Materials Project or the Crystallography Open Database and relaxing it with the learned potential PET-OMat"}, "ground_state": {"method": "r²SCAN", "program": "our DFT code", "energy_above_hull_meV_per_atom": 28, "magnetic_order": "none"}, "run_times": {"this_property": ["Our DFT code, r²SCAN single point with density of states (12 atoms, 144 k-points, 1,352-point k-mesh for the density of states): 12 s on 16 vCPUs (AMD EPYC)."]}}